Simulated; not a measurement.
{"formula": "Mg(BH4)2", "space_group": "P4_2nm", "property": "second-order optical susceptibility", "method": {"name": "r²SCAN perturbation theory to third order, for the electrons at low frequency with the ions held", "program": "The DFT code, with our own scripts for the figures over directions", "known_error": "In our tests on 17 crystals with gaps over 1.5 eV in r²SCAN, a main entry was typically 15% from the one measured with infrared light and at worst 3 times it, in NaNO₂, and small entries were far rougher."}, "notes": ["The response has local fields but no excitons, and keeps r²SCAN's own gap, which is about 5.9 eV on its k-mesh, though a mesh can miss the band edges.", "d is half of χ⁽²⁾, in Voigt's notation with x, y and z along a, b and c. Symmetry, and Kleinman's at low frequency, gives the entries that aren't listed, and all change sign in the inverted crystal.", "A powder's d is Kurtz and Perry's root mean square over orientations, which ignores phase matching. The largest d is a size, without its sign.", "Miller's ratio is the powder's d over the cube of the mean linear susceptibility.", "The groups that contain hydrogen are held in one orientation here. In a real crystal such groups often turn or are disordered, which can average their share of the effect away.", "The remaining notes are on the crystal's structure and ground state.", "The gap in r²SCAN is typically 20 to 30% too narrow, by our tests."], "caution": "Some of these results are doubtful; see the notes after them.", "values": {"powder_d_pm_per_V": 0.32, "largest_d_with_pump_and_harmonic_polarised_alike_pm_per_V": 0.53, "light_polarised_for_that_d": "along c", "d_pm_per_V": {"d33": 0.53, "d31": -0.31}, "refractive_indices_for_light_polarised": {"across c": 1.623, "along c": 1.609}, "miller_ratio_pm_per_V": 0.076}, "structure": {"cell": {"a": 5.79, "c": 5.61}, "sites": [["Mg", "2a", 0, 0, 0], ["B", "4c", 0.2358, 0.2358, 0.2617], ["H", "4c", 0.2253, 0.2253, 0.4759], ["H", "4c", 0.3751, 0.3751, 0.185], ["H", "8d", 0.0476, 0.2986, 0.1888]], "relaxed_in": "r²SCAN", "starting_structure": "a calculated one from the Materials Project"}, "ground_state": {"method": "r²SCAN", "program": "dft", "energy_above_hull_meV_per_atom": 31, "magnetic_order": "none"}, "notes_on_the_results": {"notes": ["A vibration at Γ is imaginary, at 197i cm⁻¹, so in r²SCAN the crystal would distort, unless zero-point motion or heat holds it. The values are for the structure as it stands.", "The remaining notes are on the crystal's structure and ground state.", "The crystal lies 31 meV per atom above another structure of this formula, one from the Materials Project in space group I-4m2."]}, "run_times": {"this_property": ["r²SCAN DFPT Raman tensors and χ⁽²⁾ with their ground state (22 atoms, 3×3×3 k-mesh, 4×4×4 k-mesh for the density and further k-points of its own for the field's response): 22 s on 16 vCPUs (Intel Xeon)."]}}